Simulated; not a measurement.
{"formula": "In2SbP", "space_group": "I-42d", "property": "infrared spectrum", "method": {"name": "r²SCAN+rVV10, from the harmonic vibrations at Γ and the Born charges, with the response to a field in r²SCAN", "program": "dft", "known_error": "In our tests of r²SCAN on 200 measured infrared and Raman lines of 41 crystals, half of the frequencies were within 1.6% and nine in ten within 7%, soft ones worst, but no intensity was compared with a measurement."}, "notes": ["By symmetry, the optical modes are A1 + 3B1, seen in Raman spectra alone; 3B2 + 6E, seen in both Raman and infrared spectra; and 2A2, seen in neither.", "Only a few kinds of bond are examined in naming a mode's motion, so it may also stretch others.", "The lines are at their harmonic, transverse frequencies. Stability away from Γ wasn't calculated. Intensities are areas, averaged over directions and for a mole of the formula as it's written. A relative one has the largest as 100, and is null where symmetry forbids the line. Brackets give the direction of the field that is absorbed. Only the main shares of the kinetic energy are given.", "The values leave out spin–orbit coupling.", "The remaining notes are on the crystal's structure and ground state.", "With spin–orbit coupling a gap in r²SCAN+rVV10 is usually too narrow, so it needn't be nearer the real one than the gap without."], "caution": "Some of these results are doubtful; see the notes after them.", "structure": {"cell": {"a": 6.208, "c": 12.323}, "sites": [["In", "8d", 0.2835, 0.25, 0.125], ["Sb", "4a", 0, 0, 0], ["P", "4b", 0, 0, 0.5]], "relaxed_in": "r²SCAN+rVV10", "starting_structure": "a calculated one from the Alexandria database"}, "values": {"infrared_active_lines": 9, "strongest_line_cm-1": 288, "its_intensity_km_per_mol": 433, "total_intensity_km_per_mol": 1264, "highest_polar_longitudinal_frequency_cm-1": 327, "lines": [{"frequency_cm-1": 48, "symmetry": "E (⊥ c)", "relative_intensity": 0, "raman_active": true, "kinetic_energy": "In 64%, Sb 34%"}, {"frequency_cm-1": 69, "symmetry": "E (⊥ c)", "relative_intensity": 0, "raman_active": true, "kinetic_energy": "In 84%"}, {"frequency_cm-1": 74, "symmetry": "B1", "relative_intensity": null, "raman_active": true, "kinetic_energy": "In 61%, Sb 36%"}, {"frequency_cm-1": 77, "symmetry": "B2 (∥ c)", "relative_intensity": 0, "raman_active": true, "kinetic_energy": "In 74%, Sb 18%"}, {"frequency_cm-1": 144, "symmetry": "A1", "relative_intensity": null, "raman_active": true, "kinetic_energy": "In 100%"}, {"frequency_cm-1": 144, "symmetry": "A2", "relative_intensity": null, "raman_active": false, "kinetic_energy": "In 100%"}, {"frequency_cm-1": 165, "symmetry": "E (⊥ c)", "relative_intensity": 12, "raman_active": true, "kinetic_energy": "Sb 67%, In 29%"}, {"frequency_cm-1": 166, "symmetry": "A2", "relative_intensity": null, "raman_active": false, "kinetic_energy": "In 100%"}, {"frequency_cm-1": 168, "symmetry": "B1", "relative_intensity": null, "raman_active": true, "kinetic_energy": "Sb 64%, In 34%"}, {"frequency_cm-1": 177, "symmetry": "B2 (∥ c)", "relative_intensity": 16, "raman_active": true, "kinetic_energy": "Sb 50%, In 50%"}, {"frequency_cm-1": 181, "symmetry": "E (⊥ c)", "relative_intensity": 22, "raman_active": true, "kinetic_energy": "Sb 60%, In 40%"}, {"frequency_cm-1": 288, "symmetry": "E (⊥ c)", "relative_intensity": 100, "raman_active": true, "kinetic_energy": "P 90%", "motion": "stretches In–P"}, {"frequency_cm-1": 307, "symmetry": "B2 (∥ c)", "relative_intensity": 84, "raman_active": true, "kinetic_energy": "P 83%, In 16%", "motion": "stretches In–P"}, {"frequency_cm-1": 312, "symmetry": "B1", "relative_intensity": null, "raman_active": true, "kinetic_energy": "P 95%", "motion": "stretches In–P"}, {"frequency_cm-1": 315, "symmetry": "E (⊥ c)", "relative_intensity": 57, "raman_active": true, "kinetic_energy": "P 86%", "motion": "stretches In–P"}]}, "ground_state": {"method": "r²SCAN+rVV10", "program": "dft", "energy_above_hull_meV_per_atom": 22, "magnetic_order": "none"}, "notes_on_the_results": {"notes": ["The second strongest line, at 307 cm⁻¹, is 84% as strong as the strongest, so a small error could make them change places.", "The Born charges, as means over directions and each element's atoms, are 2.47 for In, −1.93 for Sb and −3.02 for P.", "The remaining notes are on the crystal's structure and ground state.", "In r²SCAN+rVV10, a gap as narrow as this crystal's is often half the real one, or less."]}, "run_times": {"this_property": ["r²SCAN+rVV10 finite-difference Γ-point phonons with their ground state (8 atoms, 144 k-points): 49 s on 16 vCPUs (AMD EPYC).", "r²SCAN DFPT permittivity and Born charges with their ground state (8 atoms, 144 k-points, further k-points of its own for the field's response): 2.1 min on 4 vCPUs (AMD EPYC 9R45).", "Together these used 22 vCPU-minutes."]}}